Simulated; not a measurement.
{"formula": "K3Bi2NpS6", "space_group": "C2/m", "property": "refractive index and optical absorption", "method": {"name": "r²SCAN+rVV10 by independent particles, moved to HSE06's gap, without excitons, local fields, phonons or spin–orbit coupling", "program": "dft", "known_error": "In our test on PbTe, whose gap spin–orbit coupling nearly closes, this method falsely made it a solar cell of 28% efficiency."}, "notes": ["In a magnet one shift for all transitions is crude, and those within an ion's own shell, which colour many such crystals, are missing. With Bi and Np, spin–orbit coupling could lower the edge by anything from almost nothing to about 1.2 eV, and no value from this spectrum is corrected for that. If p, d or f levels of Bi and Np form a band edge, spin–orbit coupling mixes them, which can brighten a weak or forbidden transition, though not one that parity forbids, and can shrink the spread between polarisations. r²SCAN+rVV10 misplaces the f levels of Np, so the transitions from or to them are unreliable.", "Spin–orbit coupling, which is left out, splits a partly filled f shell, and may change the gap and this spectrum markedly.", "The onsets share the error of HSE06's gap. We have no test on such magnets, and in our tests on four magnetic dioxides of actinides HSE06 missed the measured gap by 0.3 eV on average.", "The remaining notes are on the crystal's structure and ground state.", "A partly filled 5f shell has several states in r²SCAN, and a calculation can end in one that is up to 0.1 eV per atom above the lowest, with another gap and another ranking of the magnetic orders.", "The ground state's moments on neptunium are the spins alone, without the orbital moments that spin–orbit coupling brings. The real moments on neptunium, and their order, may be quite different, or they may vanish.", "r²SCAN puts the filled 5f levels of neptunium too high and the empty ones too low, so the real gap may be much wider than r²SCAN's.", "The ground state's two gaps alone don't show whether spin–orbit coupling has inverted the bands.", "With spin–orbit coupling a gap in r²SCAN+rVV10 is usually too narrow, unless the bands are inverted, so it needn't be nearer the real one than the gap without.", "r²SCAN+rVV10 can choose the wrong magnetic order, or give one to a crystal that really has none."], "caution": "Some of these results are doubtful; see the notes after them.", "structure": {"cell": {"a": 7.145, "b": 12.374, "c": 7.684, "beta": 108.04}, "sites": [["K", "2a", 0, 0, 0], ["K", "4g", 0, 0.332, 0], ["Bi", "4h", 0, 0.1665, 0.5], ["Np", "2d", 0, 0.5, 0.5], ["S", "4i", 0.2389, 0, 0.7128], ["S", "8j", 0.2367, 0.334, 0.7123]], "relaxed_in": "r²SCAN+rVV10", "starting_structure": "a calculated one from the Alexandria database"}, "values": {"refractive_index_at_long_wavelengths": 2.46, "electronic_permittivity": 6.03, "refractive_index_at_589_nm": 2.63, "refractive_index_at_589_nm_by_polarisation": {"perpendicular to the ab plane": 2.46, "at 38° from a": 2.7, "at 38° from b": 2.71}, "birefringence_at_long_wavelengths": 0.183, "birefringence_at_589_nm": 0.241, "abbe_number": null, "onset_of_direct_absorption_at_1_per_μm_eV": 2.62, "onset_above_band_gap_eV": 0.52, "onset_of_direct_absorption_at_10_per_μm_eV": 3.73, "direct_absorption_at_589_nm_per_μm": 0, "efficiency_of_an_ideal_solar_cell_0.5_μm_thick_by_direct_absorption_percent": 9.5}, "ground_state": {"method": "r²SCAN+rVV10", "program": "dft", "energy_above_hull_meV_per_atom": 0, "magnetic_order": "antiferromagnetic", "kind_of_order_is_decided_in_this_method": false}, "notes_on_the_results": {"notes": ["Spin–orbit coupling takes much of r²SCAN+rVV10's gap, so this spectrum, which lacks it, may be far from the real one.", "Every transition is moved up by 0.99 eV, which makes the least direct gap 2.16 eV, as in HSE06. The band gap in HSE06 is 2.10 eV, and without phonons nothing is absorbed between the two.", "The transition across r²SCAN+rVV10's least direct gap is forbidden or nearly so: its Kane energy 2|p|²/m is under 0.01 eV. The first transition at that point whose mean Kane energy is 1 eV or more lies 2.07 eV higher.", "Direct absorption that is under 1 per μm, but can still matter in a thick piece, begins at the least direct gap of 2.16 eV.", "Some polarisation reaches 1 per μm at 2.55 eV, and at 2.87 eV all of them do, a spread of 0.32 eV. The first polarisation lies at 42° from b and the last perpendicular to the ab plane, 86° apart.", "Up to 9 eV, the mean ε₂, smoothed by 0.1 eV, has a peak of 15 at 5.1 eV.", "The mean index rises by 0.1775 from 656 to 486 nm, for an Abbe number of 9.2, which doesn't count, since the crystal absorbs at or near those wavelengths.", "Sunlight (AM1.5G) offers 12.4 mA/cm² above the band gap of 2.10 eV, of which a film 500 nm thick on a mirror, with no reflection at its front, absorbs 5.8 by direct transitions. With only the radiative loss of a perfect absorber with that gap, a film's efficiency would be 9.5%.", "The remaining notes are on the crystal's structure and ground state.", "Its orders lie further apart than couplings of spins could put them, mostly by their fillings of the 5f orbitals, so the order is in doubt."]}, "run_times": {"this_property": ["HSE06 single point with band energies, 2 runs (24 atoms, 12 k-points, bands at 6 k-points, spin-polarised): 11 min each on 32 vCPUs (Intel Xeon).", "PBEsol+U single point, 2 runs (24 atoms, 4 k-points, spin-polarised): 22 to 69 s each on 4 vCPUs (Intel Xeon).", "PBEsol+U search for the lowest filling of the orbitals (24 atoms, 4 k-points, spin-polarised, light settings): 3.1 min on 4 vCPUs (Intel Xeon).", "r²SCAN+rVV10 single point with independent-particle optics (24 atoms, 72 k-points, 140 empty bands, k·p interpolation between the k-points, spin-polarised): 21 min on 32 vCPUs (AMD EPYC).", "r²SCAN+rVV10 single point with independent-particle optics (24 atoms, 72 k-points, 1 k-point for the optics, 61 empty bands, spin-polarised): 8.7 min on 16 vCPUs (Intel Xeon).", "Together these used 26 vCPU-hours."]}}